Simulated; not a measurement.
{"formula": "SmCrO3", "space_group": "Pnma", "property": "lattice thermal conductivity", "of": {"temperature_K": 300}, "method": {"name": "the phonons' Boltzmann equation with three-phonon, four-phonon and isotope scattering but none by spins, and wave-like tunnelling between branches, on forces from r²SCAN+U", "program": "Our DFT code, phono3py 4.13 and FourPhonon 1.3, with our own scripts for the force constants", "known_error": "In our test of r²SCAN near 300 K on 44 crystals that are bonded in three dimensions, it lay typically 13% above single crystals' measured values and 50% above polycrystals', and one in ten was off by a factor of 2. None of those was a metal or a magnet, or held hydrogen."}, "notes": ["The crystal is taken as perfectly ordered, and any mixing of its elements on one kind of site, as in a solid solution, would usually lower the conductivity, and greatly if their masses differ widely.", "The conductivity is a mean over directions, for the perfect lattice as it is at 0 K, whether or not that survives to this temperature.", "The force constants were fitted to the forces in 70 randomly displaced supercells, with Born charges found by perturbation theory in our DFT code with PBEsol+U, on the crystal as relaxed in that, with a U of 2.8 eV on Cr.", "The forces are those of the antiferromagnetic state that was calculated, at 0 K. Heat that the spins carry is left out, and so is their scattering of phonons. That scattering would lower the lattice's part, above all where the spins are disordered. In our test at 300 K, MnF₂, MnO and MnTe, and NiO and Fe₂O₃ with a U, came out at 0.7 to 1.4 times their measured conductivities, but Cr₂O₃ at 3.4 times.", "The strongest bonds set the cubic forces' share, which says little of a loosely held atom.", "The carriers' medians are weighted by the heat that each mode carries, and that of the free path needn't be the product of the other two. These medians follow whichever modes still carry the heat, so more scattering can raise them.", "Branches are counted from the lowest at each wavevector.", "The phonons' mesh has 315 wavevectors, and a listed mode's share of the heat is that of all its equivalent wavevectors together. The modes nearest Γ also stand for the longer waves that the mesh misses, so their shares, and those of the lowest frequencies, depend on the mesh.", "Tunnelling between branches is in the conductivity, and is left out of the shares of the heat and of the medians.", "The 4f levels of Sm, which scatter phonons and hold heat in a real crystal, are left out.", "The heat capacity and the diffusivity too are the vibrations' alone.", "Wavevectors q are in the reciprocal axes of the conventional cell.", "Our tests of these vibrations against measurement had no crystal with a partly filled 4f shell in the core.", "The remaining notes are on the crystal's structure and ground state.", "Sm is calculated as trivalent, with its 4f electrons held in the core, so their moment and levels are left out. Its PAW file is pslibrary's, regenerated with an added f projector that was set by agreement with VASP.", "Sm's empty 4f level may really lie below the conduction band, and narrow the gap.", "In our tests on oxides, the gap in r²SCAN with a U missed measured ones by 0.5 eV on average, and was about as often too wide as too narrow.", "r²SCAN+U can choose the wrong magnetic order, or give one to a crystal that really has none."], "caution": "The crystal's structure or ground state is in some doubt; see the notes after the results.", "structure": {"cell": {"a": 5.534, "b": 7.648, "c": 5.35}, "sites": [["Sm", "4c", 0.0565, 0.25, 0.4862], ["Cr", "4a", 0, 0, 0], ["O", "4c", 0.475, 0.25, 0.5904], ["O", "8d", 0.205, 0.5475, 0.7027]], "relaxed_in": "r²SCAN+U (U = 1 eV on Cr)", "starting_structure": "a calculated one from the Materials Project"}, "values": {"conductivity_W_per_m_K": 9.4, "conductivity_by_axis_W_per_m_K": {"a": 8.7, "b": 9.9, "c": 9.8}, "isotopically_pure_conductivity_W_per_m_K": 9.6, "conductivity_in_100_nm_grains_W_per_m_K": 4.9, "conductivity_by_axis_within_one_100_nm_grain_W_per_m_K": {"a": 4.8, "b": 5.1, "c": 4.8}, "frequency_below_which_heat_is_carried_in_100_nm_grains_cm-1": {"50%": 78, "90%": 297}, "percent_of_heat_by_the_lowest_three_branches_in_100_nm_grains": 66, "lattice_thermal_diffusivity_mm2_per_s": 3.4, "isochoric_heat_capacity_MJ_per_m3_K": 2.81, "heat_carriers": {"median_free_path_nm": 99, "median_speed_km_per_s": 3.3, "median_lifetime_ps": 27, "percent_of_heat_capacity_that_carries_half_the_heat": 0.4}, "frequency_below_which_heat_is_carried_cm-1": {"50%": 63, "90%": 223}, "percent_of_heat_by_frequency_cm-1": {"0 to 50": 35, "50 to 100": 49, "100 to 150": 5, "150 to 200": 1, "200 to 250": 3, "250 to 300": 3, "over 300": 5}, "percent_of_heat_by_branch": {"1": 25, "2": 26, "3": 31, "4": 2, "5": 1, "6": 1, "7 to 60": 14}, "modes_that_carry_the_most_heat": [{"branch": 3, "at": "q = (0, 0, 1/9)", "equivalent_wavevectors": 2, "frequency_cm-1": 45, "speed_km_per_s": 6.3, "lifetime_ps": 100, "percent_of_heat": 7.5}, {"branch": 3, "at": "q = (0, 1/5, 0)", "equivalent_wavevectors": 2, "frequency_cm-1": 59, "speed_km_per_s": 6.3, "lifetime_ps": 42, "percent_of_heat": 4.3}, {"branch": 3, "at": "q = (0, 1/5, 1/9)", "equivalent_wavevectors": 4, "frequency_cm-1": 72, "speed_km_per_s": 5.8, "lifetime_ps": 27, "percent_of_heat": 3.7}, {"branch": 3, "at": "q = (1/7, 0, 1/9)", "equivalent_wavevectors": 4, "frequency_cm-1": 72, "speed_km_per_s": 5.7, "lifetime_ps": 28, "percent_of_heat": 3.6}, {"branch": 3, "at": "q = (1/7, 1/5, 0)", "equivalent_wavevectors": 4, "frequency_cm-1": 78, "speed_km_per_s": 5.4, "lifetime_ps": 29, "percent_of_heat": 3.5}, {"branch": 3, "at": "q = (1/7, 1/5, 1/9)", "equivalent_wavevectors": 8, "frequency_cm-1": 89, "speed_km_per_s": 4.9, "lifetime_ps": 16, "percent_of_heat": 2.9}, {"branch": 3, "at": "q = (1/7, 0, 0)", "equivalent_wavevectors": 2, "frequency_cm-1": 51, "speed_km_per_s": 5.3, "lifetime_ps": 39, "percent_of_heat": 2.8}, {"branch": 1, "at": "q = (0, 1/5, 1/9)", "equivalent_wavevectors": 4, "frequency_cm-1": 41, "speed_km_per_s": 3.3, "lifetime_ps": 59, "percent_of_heat": 2.6}], "heat_capacity_weighted_anharmonic_linewidth_percent_of_frequency": 1.5, "cubic_forces_at_classical_thermal_displacements_percent_of_harmonic": 14, "four_phonon_percent_of_heat_carrying_phonons_scattering": 4, "tunnelling_percent_of_conductivity": 4}, "ground_state": {"method": "r²SCAN+U", "program": "our DFT code", "energy_above_hull_meV_per_atom": 0, "magnetic_order_without_4f_moments": "antiferromagnetic"}, "notes_on_the_results": {"notes": ["The conductivity would be 4% higher without four-phonon scattering, and unchanged in the relaxation-time approximation.", "Our own correction for the longest sound waves, which phono3py's mesh samples poorly, gives 19% of the conductivity.", "The grains' walls are taken to scatter every phonon. The conductivity in grains includes 0.34 W/(m K) of tunnelling, which was calculated again with the walls' scattering added to the modes' widths. The values by axis within one grain include tunnelling.", "Tunnelling isn't calculated again for the mean values without four-phonon scattering and with one isotope of each element, but is held at 0.34 W/(m K).", "By the fitted force constants, the lowest optical mode at Γ is 96 cm⁻¹, moving the atoms mostly along b, with 90% of its kinetic energy on Sm; and the lowest mode of the waves that double the cell, at q = (0, 1/2, 0), is 75 cm⁻¹, moving the atoms mostly along c, with 73% of its kinetic energy on Sm, 14% on O and 14% on Cr. A mode can be low because its atoms are heavy, so these shares needn't show which atom is held most loosely.", "A separate calculation of its harmonic spectrum, by frozen waves, found no imaginary mode at its own wavevectors.", "The remaining notes are on the crystal's structure and ground state.", "Learned potentials relaxed some other structures of this formula and put them higher, and DFT didn't calculate them, so one may still be lower."]}, "run_times": {"this_property": ["Drawing of randomly displaced supercells: 2 s on 4 vCPUs (AMD EPYC).", "Our DFT code, r²SCAN+U single point, 74 runs (spin-polarised): from 15 s (60 atoms, 6 k-points) to 54 s (100 atoms, 2×2×2 k-mesh) on 16 vCPUs (AMD EPYC), summing to 36 min.", "Our DFT code, PBEsol+U single point (20 atoms, 36 k-points, spin-polarised): 21 s on 4 vCPUs (AMD EPYC).", "Our DFT code, PBEsol+U single point (20 atoms, 200 k-points, spin-polarised): 24 s on 16 vCPUs (AMD EPYC).", "Our DFT code, PBEsol+U relaxation (20 atoms, 36 k-points, spin-polarised, 6 steps): 29 s on 16 vCPUs (AMD EPYC).", "Our DFT code, PBEsol+U single point with band energies, 2 runs (20 atoms, 200 k-points, spin-polarised): 29 s (bands at 51 k-points) and 35 s (bands at 101 k-points) on 16 vCPUs (AMD EPYC).", "Our DFT code, PBEsol+U DFPT permittivity and Born charges with their ground state (20 atoms, 72 k-points, 288-point k-mesh for the field's response in a reduced basis, spin-polarised): 3.8 min on 16 vCPUs (AMD EPYC).", "phono3py and FourPhonon, phonon Boltzmann transport with three-phonon scattering and randomly sampled four-phonon processes, after a fit of force constants to given forces (20 atoms, 315 three-phonon q-points): 6.0 min on 16 vCPUs (AMD EPYC).", "Together these used 13 vCPU-hours."]}}